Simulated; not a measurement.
{"formula": "Ba2Mg12Ag5", "space_group": "R-3m", "property": "electric field gradients and quadrupole couplings", "method": {"name": "r²SCAN", "program": "dft", "known_error": "In our tests on 74 crystals, 83 quadrupole couplings of various elements lay typically 10% from the measured ones, and within 25% four times in five, though small ones can be far off."}, "notes": ["The gradients are for atoms at rest. Vzz is the tensor's principal value of largest size. A coupling is the size of eQVzz/h, for the isotope's tabulated quadrupole moment Q (Stone, IAEA, INDC(NDS)-0833, 2021). A site's number counts its element's sites in the structure's order."], "caution": "Some of these results are doubtful; see the notes after them.", "structure": {"cell": {"a": 10.292, "c": 14.775}, "sites": [["Ba", "6c", 0, 0, 0.3559], ["Mg", "18f", 0.2846, 0, 0], ["Mg", "18h", 0.1478, 0.8522, 0.1843], ["Ag", "6c", 0, 0, 0.0972], ["Ag", "9d", 0.5, 0, 0.5]], "relaxed_in": "r²SCAN", "starting_structure": "a calculated one from the Alexandria database"}, "values": {"sites": {"Ba": {"Vzz_1e21_V_per_m2": 4.55, "asymmetry": 0.0, "isotope": "137Ba", "quadrupole_coupling_size_MHz": 25.9, "highest_NQR_line_MHz": 13.0}, "Mg1": {"Vzz_1e21_V_per_m2": -0.9, "asymmetry": 0.4, "Vzz_axis": "towards a neighbouring Ag", "isotope": "25Mg", "quadrupole_coupling_size_MHz": 4.34, "highest_NQR_line_MHz": 1.27}, "Mg2": {"Vzz_1e21_V_per_m2": -0.87, "asymmetry": 0.72, "Vzz_axis": "at right angles to c", "isotope": "25Mg", "quadrupole_coupling_size_MHz": 4.18, "highest_NQR_line_MHz": 1.16}, "Ag1": {"Vzz_1e21_V_per_m2": null}, "Ag2": {"Vzz_1e21_V_per_m2": 5.04, "asymmetry": 0.71}}}, "ground_state": {"method": "r²SCAN", "program": "dft", "energy_above_hull_meV_per_atom": 45, "magnetic_order": "none"}, "notes_on_the_results": {"notes": ["In 10²¹ V/m², Vzz comes out as +0.15 (asymmetry 0.00) at Ag1. That isn't given as a value, since it changes much with the k-points.", "At Ba and Ag2, a coarser mesh of k-points may change the gradient by up to a quarter, or by 0.04 × 10²¹ V/m² where it is small."]}, "run_times": {"this_property": ["r²SCAN single point with electric field gradients, 2 runs (19 atoms): 11 s (200 k-points) and 18 s (500 k-points) on 16 vCPUs (AMD EPYC)."]}}